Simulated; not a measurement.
{"material": "amorphous SiO₂/largely crystalline HfO₂ with an oxide layer of 50% Bi and 50% Ge", "family": "dipole layers between amorphous silica and largely crystalline hafnia", "design": {"dopant": "Ge", "codopant": "Bi", "share": 50}, "added_cations_1e14_per_cm2": {"Bi": 3.63, "Ge": 3.63}, "method": "Learned potentials made this structure. NEP89 quenched the two films, and PET-MAD relaxed them, and then, with every mass set to 25 u, melted the middle of the stack at 5000 K, held it at 3200 K for 4.5 ps, cooled it to 1400 K in 9 ps and then to 100 K, and relaxed it. r²SCAN at 500 eV (PAW, Γ point, dipole correction) then relaxed it for up to 12 steps, towards 0.12 eV/Å. Atoms tagged 0 stayed where the potentials put them, and those tagged 2 moved as one body. The undoped stacks' and crystalline oxides' values were calculated beforehand in the DFT code, with the same PAW files. A threshold shift is the vacuum step of a blank, which is the same stack with a layer of HfO₂, less this stack's.", "check_against_measurements": "This method missed its check: for six elements, differences between mean shifts were 0.32 V off, where 0.25 was allowed and predicting no change gives 0.44. That supports a large change's direction, and not its size. The other quantities are unchecked. No measured shift was compared for Bi. No measured shift was compared for Ge.", "limits": "There is no silicon channel, gate metal or fixed charge, and the layer was put at the interface by hand. The potentials have no explicit long-range electrostatics. PET-MAD's energies favour large dipoles more than r²SCAN's do, so it probably exaggerates differences between layers. The slab's free faces can set its gap. The melt's height is fixed by an assumed volume for each oxide, which the added thickness mostly repeats.", "note": "This is one small glass. Its step scatters from glass to glass by 0.6 to 1.2 V, depending on the layer, so only the mean of many is a prediction. A state's shares are as the DFT code divides it among the atoms, and another division would give other shares.", "zero_of_the_shifts": "The blank only adds HfO₂ to HfO₂, which should shift nothing, yet its vacuum step lies 0.26 ± 0.05 V from that of the stack with no layer, for an unknown cause. So the zero of these shifts is unsure by about that much, and those from the blank were mostly more negative than the measured ones.", "threshold_shift_of_all_cells_V": {"mean": -0.493, "standard_error": 0.067, "cells": 128, "mean_from_the_stack_with_no_layer": -0.228}, "r2SCAN": {"vacuum_step_hafnia_less_silica_eV": -1.748, "slab_gap_eV": 3.931, "highest_filled_state_shares": {"O": 0.95, "Si": 0.0, "Hf": 0.02, "Bi": 0.02, "Ge": 0.01}, "lowest_empty_state_shares": {"O": 0.46, "Si": 0.01, "Hf": 0.1, "Bi": 0.41, "Ge": 0.02}, "threshold_shift_V": 0.334, "largest_force_left_eV_per_angstrom": 0.113, "dopants": {"Bi": {"effective_coordination_number": 3.36, "oxygen_bond_angstrom": 2.168, "share_of_its_oxygens_on_Si": 0.31, "share_of_its_oxygens_on_Hf": 0.54}, "Ge": {"effective_coordination_number": 3.93, "oxygen_bond_angstrom": 1.756, "share_of_its_oxygens_on_Si": 0.15, "share_of_its_oxygens_on_Hf": 0.54}}, "Si_O_Si_bridges": 45, "oxygens_on_one_Si": 6, "O_O_bonds": 0}, "structure_from_the_learned_potentials": {"cell_angstrom": [10.5, 10.5, 29.0], "elements": "O O O O O Si Si O Si Si Si O Si Si O O O Si O Si Si O O Si Si Si O O O O O Si O O O O O O O O Si O O O Si O O O O O O O O Si O O O Si Si O Si Si Si O Si O Si O O O O O Hf O O O Hf O Hf O O O O O O O Hf O O O Hf Hf O O O O Hf O O O O O O Hf Hf O Hf O Hf O O Hf O O Hf Hf O O Hf O Hf O Hf O Hf O Hf O O Hf O Hf O O Hf O O O O O O O Hf Hf Bi O Ge Ge O Bi O Ge O O O O Bi O O O Ge O O O O Bi", "tags": "1010110000001111001011010011000100110011101000010101110010110100101101102112222212121122122122212121111111122221112221122112111222121212212112111111111111111111111111", "positions_angstrom": [[9.155, 7.278, 9.939], [6.463, 9.793, 5.133], [8.563, 5.773, 12.154], [7.145, 3.904, 5.514], [3.052, 4.327, 12.521], [9.278, 0.726, 8.848], [5.062, 9.721, 5.971], [4.737, 3.018, 6.057], [2.286, 0.317, 6.05], [1.471, 7.931, 7.319], [6.609, 5.971, 8.406], [3.157, 4.156, 7.787], [2.087, 5.402, 11.754], [9.547, 4.488, 11.935], [1.09, 8.078, 8.919], [5.191, 2.814, 13.438], [5.326, 6.929, 8.031], [5.747, 4.28, 6.248], [2.274, 6.946, 12.179], [3.699, 2.698, 7.246], [10.323, 8.401, 9.897], [4.852, 3.332, 10.887], [3.79, 0.089, 5.414], [4.658, 3.93, 12.417], [8.681, 3.822, 6.081], [6.807, 9.943, 8.4], [9.722, 9.862, 9.561], [2.34, 9.636, 12.214], [4.597, 8.189, 5.861], [6.177, 4.528, 7.799], [0.676, 4.201, 8.425], [4.007, 2.199, 10.032], [8.748, 3.639, 7.701], [8.982, 10.395, 5.194], [0.597, 4.94, 12.153], [6.895, 6.001, 9.996], [1.889, 9.407, 6.762], [8.011, 6.479, 7.685], [9.863, 2.037, 9.574], [7.647, 0.793, 8.792], [2.154, 4.157, 9.07], [4.516, 2.015, 8.465], [9.968, 3.069, 16.042], [9.978, 0.842, 7.41], [9.97, 1.032, 5.794], [5.452, 10.163, 7.51], [8.366, 7.775, 5.371], [2.472, 2.771, 9.882], [2.732, 6.909, 7.067], [0.251, 8.441, 11.438], [0.962, 0.732, 5.186], [0.795, 8.338, 13.951], [3.948, 0.808, 10.863], [1.456, 8.31, 12.472], [9.45, 2.54, 5.434], [2.49, 1.681, 6.924], [7.328, 7.956, 11.788], [7.912, 9.303, 5.712], [6.381, 9.185, 11.352], [6.496, 9.156, 9.733], [9.066, 6.73, 6.425], [7.997, 6.735, 10.96], [4.341, 6.862, 6.722], [4.889, 5.607, 5.817], [3.839, 10.179, 12.049], [9.337, 5.275, 5.744], [9.766, 3.548, 8.974], [4.807, 8.931, 11.667], [0.046, 7.358, 6.756], [2.345, 5.352, 10.143], [9.305, 4.296, 10.327], [7.828, 9.237, 7.345], [9.673, 9.437, 22.327], [0.346, 6.097, 16.533], [9.32, 4.418, 18.106], [0.286, 0.687, 22.048], [7.004, 7.687, 23.418], [5.853, 2.437, 23.858], [4.414, 2.435, 22.338], [3.045, 9.428, 23.8], [9.421, 9.507, 20.213], [0.601, 5.937, 23.863], [5.025, 5.272, 15.937], [5.854, 5.94, 23.858], [3.167, 6.338, 17.768], [9.432, 2.558, 19.959], [7.005, 4.188, 23.423], [3.044, 5.932, 23.811], [3.881, 9.441, 20.091], [0.286, 4.185, 22.051], [9.67, 2.437, 22.33], [3.187, 7.462, 19.579], [3.008, 0.685, 21.852], [5.533, 4.185, 22.042], [3.045, 2.428, 23.816], [6.867, 6.008, 19.642], [9.672, 5.937, 22.326], [4.158, 2.492, 20.276], [0.601, 2.434, 23.867], [6.904, 2.49, 20.14], [4.162, 0.979, 18.237], [1.276, 7.948, 18.906], [3.305, 6.688, 14.63], [5.506, 2.52, 18.676], [0.321, 6.089, 18.687], [6.691, 4.054, 18.082], [10.384, 9.331, 18.437], [5.535, 7.683, 22.032], [4.416, 5.933, 22.337], [3.011, 7.673, 21.852], [8.292, 2.441, 23.795], [7.901, 7.681, 19.781], [8.823, 8.168, 15.26], [4.263, 5.794, 20.153], [1.753, 7.682, 23.437], [1.752, 4.182, 23.443], [8.261, 4.187, 21.838], [1.317, 4.283, 18.191], [5.39, 5.76, 17.975], [8.261, 0.691, 21.838], [7.002, 0.688, 23.421], [9.407, 5.919, 20.214], [2.94, 0.816, 19.812], [8.292, 9.438, 23.788], [2.781, 4.196, 19.681], [1.634, 10.438, 18.555], [8.042, 0.768, 19.631], [3.009, 4.175, 21.859], [0.602, 9.435, 23.865], [4.418, 9.433, 22.329], [6.666, 0.958, 18.106], [1.754, 0.683, 23.439], [1.731, 5.874, 20.121], [0.289, 7.688, 22.043], [8.004, 4.246, 19.703], [5.853, 9.437, 23.851], [8.293, 5.941, 23.79], [9.251, 7.665, 18.28], [8.263, 7.685, 21.836], [6.917, 9.421, 19.522], [5.041, 7.765, 18.464], [5.531, 0.687, 22.036], [0.14, 2.575, 18.153], [5.33, 9.727, 17.986], [9.052, 5.09, 16.063], [3.587, 9.585, 16.652], [2.16, 10.498, 16.809], [10.162, 9.234, 14.912], [0.628, 9.458, 16.41], [0.234, 2.164, 14.298], [9.669, 0.322, 14.386], [7.144, 7.933, 15.788], [6.203, 7.461, 14.388], [5.355, 5.336, 12.902], [6.802, 0.084, 12.056], [1.632, 2.355, 19.623], [2.591, 5.271, 16.081], [7.146, 6.605, 16.934], [9.298, 3.314, 13.026], [6.486, 9.4, 16.402], [4.976, 6.212, 14.407], [1.522, 1.589, 16.487], [4.239, 0.25, 13.509], [4.141, 3.988, 18.16], [9.508, 0.715, 18.167], [6.125, 0.987, 13.846]]}, "structure_after_r2SCAN": {"cell_angstrom": [10.5, 10.5, 29.0], "elements": "O O O O O Si Si O Si Si Si O Si Si O O O Si O Si Si O O Si Si Si O O O O O Si O O O O O O O O Si O O O Si O O O O O O O O Si O O O Si Si O Si Si Si O Si O Si O O O O O Hf O O O Hf O Hf O O O O O O O Hf O O O Hf Hf O O O O Hf O O O O O O Hf Hf O Hf O Hf O O Hf O O Hf Hf O O Hf O Hf O Hf O Hf O Hf O O Hf O Hf O O Hf O O O O O O O Hf Hf Bi O Ge Ge O Bi O Ge O O O O Bi O O O Ge O O O O Bi", "tags": "1010110000001111001011010011000100110011101000010101110010110100101101102112222212121122122122212121111111122221112221122112111222121212212112111111111111111111111111", "positions_angstrom": [[9.26, 7.292, 9.926], [6.463, 9.793, 5.133], [8.638, 5.86, 12.131], [7.145, 3.904, 5.514], [3.173, 4.514, 12.449], [9.255, 0.754, 8.837], [5.062, 9.721, 5.971], [4.737, 3.018, 6.057], [2.286, 0.317, 6.05], [1.471, 7.931, 7.319], [6.609, 5.971, 8.406], [3.157, 4.156, 7.787], [2.18, 5.539, 11.647], [9.64, 4.608, 11.876], [1.123, 8.124, 8.907], [5.372, 3.052, 13.286], [5.326, 6.929, 8.031], [5.747, 4.28, 6.248], [2.411, 7.095, 11.962], [3.699, 2.698, 7.246], [10.368, 8.468, 9.878], [4.902, 3.499, 10.749], [3.79, 0.089, 5.414], [4.786, 4.138, 12.264], [8.681, 3.822, 6.081], [6.807, 9.943, 8.4], [9.687, 9.886, 9.54], [2.49, 9.797, 12.18], [4.597, 8.189, 5.861], [6.177, 4.528, 7.799], [0.676, 4.201, 8.425], [4.06, 2.286, 10.021], [8.748, 3.639, 7.701], [8.982, 10.395, 5.194], [0.691, 5.086, 12.099], [6.942, 6.05, 9.989], [1.889, 9.407, 6.762], [8.011, 6.479, 7.685], [9.84, 2.062, 9.573], [7.628, 0.815, 8.768], [2.156, 4.165, 9.054], [4.516, 2.015, 8.465], [10.265, 3.321, 15.748], [9.978, 0.842, 7.41], [9.97, 1.032, 5.794], [5.452, 10.163, 7.51], [8.366, 7.775, 5.371], [2.495, 2.808, 9.911], [2.732, 6.909, 7.067], [0.361, 8.618, 11.389], [0.962, 0.732, 5.186], [1.009, 8.404, 13.828], [4.112, 0.936, 10.898], [1.628, 8.447, 12.342], [9.45, 2.54, 5.434], [2.49, 1.681, 6.924], [7.481, 8.067, 11.728], [7.912, 9.303, 5.712], [6.501, 9.285, 11.359], [6.484, 9.183, 9.737], [9.066, 6.73, 6.425], [8.063, 6.8, 10.92], [4.341, 6.862, 6.722], [4.889, 5.607, 5.817], [4.0, 10.328, 12.096], [9.337, 5.275, 5.744], [9.768, 3.566, 8.963], [4.946, 9.051, 11.772], [0.046, 7.358, 6.756], [2.381, 5.411, 10.044], [9.353, 4.368, 10.296], [7.828, 9.237, 7.345], [9.957, 9.748, 21.948], [0.613, 6.371, 16.171], [9.594, 4.724, 17.75], [0.57, 0.998, 21.668], [7.288, 7.998, 23.039], [6.137, 2.748, 23.478], [4.698, 2.746, 21.958], [3.329, 9.74, 23.42], [9.692, 9.81, 19.851], [0.885, 6.249, 23.484], [5.254, 5.561, 15.595], [6.138, 6.252, 23.478], [3.418, 6.603, 17.423], [9.719, 2.868, 19.603], [7.289, 4.499, 23.044], [3.328, 6.243, 23.432], [4.189, 9.752, 19.7], [0.57, 4.496, 21.671], [9.954, 2.748, 21.95], [3.462, 7.765, 19.196], [3.292, 0.997, 21.473], [5.817, 4.496, 21.662], [3.329, 2.739, 23.437], [7.145, 6.305, 19.286], [9.956, 6.248, 21.947], [4.459, 2.79, 19.899], [0.885, 2.746, 23.488], [7.193, 2.791, 19.762], [4.437, 1.286, 17.842], [1.56, 8.245, 18.539], [3.514, 7.029, 14.348], [5.797, 2.817, 18.296], [0.602, 6.389, 18.32], [6.975, 4.354, 17.706], [10.669, 9.625, 18.095], [5.819, 7.994, 21.652], [4.7, 6.244, 21.957], [3.295, 7.984, 21.472], [8.576, 2.752, 23.416], [8.188, 7.968, 19.402], [9.032, 8.394, 14.929], [4.542, 6.096, 19.775], [2.037, 7.994, 23.057], [2.035, 4.493, 23.064], [8.545, 4.498, 21.459], [1.589, 4.578, 17.835], [5.651, 6.046, 17.606], [8.545, 1.002, 21.459], [7.286, 0.999, 23.041], [9.686, 6.234, 19.842], [3.236, 1.129, 19.433], [8.576, 9.749, 23.408], [3.063, 4.501, 19.306], [1.908, 10.742, 18.225], [8.323, 1.064, 19.258], [3.293, 4.486, 21.48], [0.886, 9.746, 23.485], [4.702, 9.745, 21.95], [6.948, 1.247, 17.739], [2.038, 0.994, 23.059], [2.009, 6.176, 19.758], [0.573, 7.999, 21.663], [8.277, 4.555, 19.333], [6.137, 9.748, 23.471], [8.577, 6.252, 23.411], [9.531, 7.97, 17.902], [8.547, 7.996, 21.456], [7.198, 9.711, 19.153], [5.316, 8.049, 18.084], [5.815, 0.998, 21.656], [0.419, 2.864, 17.813], [5.596, 10.015, 17.65], [9.328, 5.341, 15.692], [3.835, 9.794, 16.38], [2.431, 10.749, 16.476], [10.387, 9.442, 14.63], [0.878, 9.742, 16.095], [0.502, 2.341, 14.022], [9.913, 0.515, 14.065], [7.361, 8.204, 15.458], [6.37, 7.775, 14.088], [5.49, 5.577, 12.62], [6.966, 0.201, 11.996], [1.928, 2.656, 19.263], [2.809, 5.548, 15.724], [7.398, 6.879, 16.596], [9.415, 3.427, 12.952], [6.731, 9.704, 16.04], [5.162, 6.517, 14.092], [1.819, 1.844, 16.132], [4.413, 0.466, 13.521], [4.413, 4.266, 17.789], [9.787, 1.017, 17.817], [6.328, 1.229, 13.739]]}, "run_times": ["melt and quench of 2 cells with the learned potential PET-MAD, 64 runs (166 atoms): 2,166 to 7,622 s each on 4 vCPUs (AMD EPYC, Intel Xeon).", "r²SCAN relaxation, 128 runs (166 atoms): 136 to 1,329 s each on 16 vCPUs (AMD EPYC, Intel Xeon).", "HSE06 single point, 4 runs (166 atoms): 404 to 640 s each on 16 vCPUs (AMD EPYC, Intel Xeon)."]}